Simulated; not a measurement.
{"formula": "Cs2PaNpSe4", "space_group": "P2/m", "property": "electric field gradients and quadrupole couplings", "method": {"name": "r²SCAN+rVV10", "program": "dft", "known_error": "These runs use the DFT code's usual PAW data, as the ground state did."}, "notes": ["The gradients are for atoms at rest. Vzz is the tensor's principal value of largest size. A coupling is the size of eQVzz/h, for the isotope's tabulated quadrupole moment Q (Stone, IAEA, INDC(NDS)-0833, 2021). A site's number counts its element's sites in the structure's order.", "Spin–orbit coupling is left out, which can move the gradients at and beside Pa and Np. In our tests it moved some heavy elements' by next to nothing, and Bi's in Bi₂Se₃ by over half.", "The gradients are those of the magnetic state, whose order, uneven filling of the orbitals or slight distortion can give a site a gradient or an asymmetry that the structure's symmetry forbids. Where it makes a site's atoms differ, the largest is given. An NQR line leaves out the hyperfine field of that order, which would split it.", "The remaining notes are on the crystal's structure and ground state.", "Few compounds of Pa have been made, so a missing competing phase is likelier than usual.", "A partly filled 5f shell has several states in r²SCAN, and a calculation can end in one that is up to 0.1 eV per atom above the lowest, with another gap and another ranking of the magnetic orders.", "The ground state's moments on protactinium and neptunium are the spins alone, without the orbital moments that spin–orbit coupling brings. The real moments on protactinium and neptunium, and their order, may be quite different, or they may vanish.", "r²SCAN puts the filled 5f levels of protactinium and neptunium too high and the empty ones too low, which can close a gap.", "r²SCAN+rVV10 can give a metal moments that are too large, or that the real one lacks, and can choose the wrong order."], "caution": "Some of these results are doubtful; see the notes after them.", "structure": {"cell": {"a": 7.409, "b": 4.227, "c": 8.755, "beta": 105.91}, "sites": [["Cs", "1a", 0, 0, 0], ["Cs", "1e", 0.5, 0.5, 0], ["Pa", "1f", 0, 0.5, 0.5], ["Np", "1g", 0.5, 0, 0.5], ["Se", "2m", 0.2282, 0, 0.6927], ["Se", "2n", 0.2631, 0.5, 0.3072]], "relaxed_in": "r²SCAN+rVV10", "starting_structure": "a calculated one from the Alexandria database"}, "values": {"sites": {"Cs1": {"Vzz_1e21_V_per_m2": -14.3, "asymmetry": 0.03, "Vzz_axis": "at 43° to its shortest bond (to Se)", "isotope": "133Cs", "quadrupole_coupling_size_MHz": 1.19, "highest_NQR_line_MHz": 0.255}, "Cs2": {"Vzz_1e21_V_per_m2": -13.8, "asymmetry": 0.04, "Vzz_axis": "at 43° to its shortest bond (to Se)", "isotope": "133Cs", "quadrupole_coupling_size_MHz": 1.14, "highest_NQR_line_MHz": 0.244}, "Pa": {"Vzz_1e21_V_per_m2": null}, "Np": {"Vzz_1e21_V_per_m2": null}, "Se1": {"Vzz_1e21_V_per_m2": -0.9, "asymmetry": 0.13}, "Se2": {"Vzz_1e21_V_per_m2": -0.53, "asymmetry": 0.76}}}, "ground_state": {"method": "r²SCAN+rVV10", "program": "dft", "energy_above_hull_meV_per_atom": 9, "magnetic_order": "antiferromagnetic", "kind_of_order_is_decided_in_this_method": false}, "notes_on_the_results": {"notes": ["In 10²¹ V/m², Vzz comes out as +6.98 (asymmetry 0.44) at Pa and +7.75 (asymmetry 0.70) at Np. That isn't given as a value, since the f shell may be partly filled, and this calculation can't be relied on for which of its orbitals are filled.", "At Se1 and Se2, a coarser mesh of k-points may change the gradient by up to a quarter, or by 0.04 × 10²¹ V/m² where it is small.", "The remaining notes are on the crystal's structure and ground state.", "The magnetic order is undecided, since the lowest states are too close to rank with confidence."]}, "run_times": {"this_property": ["r²SCAN+rVV10 single point with electric field gradients (16 atoms, 378 k-points, spin-polarised): 4.5 min on 16 vCPUs (Intel Xeon).", "r²SCAN+rVV10 single point with electric field gradients on a coarser k-mesh as a check (16 atoms, 168 k-points, spin-polarised): 6.8 min on 16 vCPUs (Intel Xeon).", "Together these used 3.0 vCPU-hours."]}}